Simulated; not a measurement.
{"formula": "SrMoO3", "space_group": "Ibam", "property": "band gap", "method": {"name": "HSE06, without phonons or spin–orbit coupling", "program": "dft", "known_error": "In our one test on a magnet of a 4d or 5d metal HSE06's gap was about 2 eV wider than the measured one, and in 44 magnetic insulators of 3d metals it missed by 0.7 eV on average."}, "notes": ["Whether the gap is direct is judged in the zone of the magnetic cell, which is twice as large as the crystal's primitive cell and folds its bands.", "An atomic sphere holds only a third to three quarters of a 4d or 5d ion's spin.", "The remaining notes are on the crystal's structure and ground state.", "The gap in r²SCAN+U may be too narrow, but a U on Mo or W can also open a gap in a crystal that is really a metal.", "r²SCAN+U can choose the wrong magnetic order, or give one to a crystal that really has none.", "With a U, an order of the d orbitals can distort a crystal far more than it really does."], "caution": "Some of these results are doubtful; see the notes after them.", "structure": {"cell": {"a": 5.675, "b": 5.718, "c": 7.932}, "sites": [["Sr", "4a", 0, 0, 0.25], ["Mo", "4d", 0.5, 0, 0], ["O", "4b", 0.5, 0, 0.25], ["O", "8j", 0.2133, 0.2048, 0]], "relaxed_in": "r²SCAN+U (U = 2.7 eV on Mo)", "starting_structure": "a calculated one from the Materials Project"}, "values": {"band_gap_eV": 1.17, "gap_type": "indirect", "least_direct_gap_eV": 1.24, "sizes_of_the_largest_moments_within_atomic_spheres_μB": {"Mo": 0.96}}, "ground_state": {"method": "r²SCAN+U", "program": "dft", "energy_above_hull_meV_per_atom": 0, "band_gap_eV": 1.02, "magnetic_order": "antiferromagnetic"}, "notes_on_the_results": {"notes": ["HSE06 can hold up moments and open a false gap in a compound of a 4d or 5d metal that is really a metal, as many ruthenates and molybdates are.", "The remaining notes are on the crystal's structure and ground state.", "The crystal's structure is within 0.1 Å of space group I4/mcm.", "The crystal's relaxation began in space group I4/mcm with 10 atoms in the primitive cell, and didn't keep that symmetry."]}, "run_times": {"this_property": ["HSE06 single point with band energies (20 atoms, 36 k-points, bands at 9 k-points, spin-polarised): 56 s on 16 vCPUs (AMD EPYC).", "PBEsol+U single point, 2 runs (20 atoms, 18 k-points, spin-polarised): 9 to 10 s each on 4 vCPUs (AMD EPYC).", "PBEsol+U search for the lowest filling of the orbitals (20 atoms, 18 k-points, spin-polarised, light settings): 2.0 min on 4 vCPUs (AMD EPYC).", "HSE06 single point with band energies (20 atoms, 36 k-points, bands at 9 k-points, spin-polarised): 51 s on 16 vCPUs (AMD EPYC).", "Together these used 38 vCPU-minutes."]}}